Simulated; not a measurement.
{"formula": "NiRh3Ge4", "space_group": "Pm", "property": "optical response and colour of a metal", "method": {"name": "r²SCAN", "program": "dft", "known_error": "In our tests on 21 metals, its reflectance near 633 nm missed the measured one by 4 percentage points in the median, but by 19 to 28 in copper, TiN and AuAl₂, and in an earlier test by 38 in VN."}, "notes": ["The spectrum is that of independent particles, without local fields or spin–orbit coupling. The free electrons' damping isn't calculated, but taken as 0.1 eV. The transitions between bands are smeared by 0.1 eV, and their lifetimes, which would smooth peaks and dips, are left out.", "A reflectance is a flat surface's at normal incidence, and the colour is that of its mirror reflection in daylight. They and ε are means over polarisations. The film is free-standing and has that mean ε, and the sunlight is AM1.5G. The sphere is far smaller than the wavelength, and a value for a range is a mean over photon energy.", "The lowest plasmon is taken as the first energy at which ε₁ rises through zero with an ε₂ under 2, or under 5 if that zero is sharp. The strongest peak of energy loss can lie far higher. Over 8 eV ε₁ often grazes zero, so the plasmon can be many eV wide, and another zero could have counted. Its energy hasn't been tested against measurement."], "structure": {"cell": {"a": 5.529, "b": 3.396, "c": 6.284, "beta": 90.03}, "sites": [["Ni", "1a", 0, 0, 0], ["Rh", "1a", 0.4996, 0, 0.9048], ["Rh", "1b", 0.4952, 0.5, 0.5032], ["Rh", "1b", 0.9928, 0.5, 0.402], ["Ge", "1a", 0.1883, 0, 0.6317], ["Ge", "1a", 0.6882, 0, 0.2702], ["Ge", "1b", 0.3039, 0.5, 0.1299], ["Ge", "1b", 0.8104, 0.5, 0.7798]], "relaxed_in": "r²SCAN", "starting_structure": "a calculated one from the Open Quantum Materials Database"}, "values": {"unscreened_plasma_energy_of_free_electrons_eV": 3.39, "least_unscreened_plasma_energy_over_polarisations_eV": 1.69, "polarisation_of_plasmon_and_onset": "in the direction in which the crystal conducts best", "lowest_plasmon_eV": 19.79, "interband_onset_eV": null, "reflectance_percent": {"450 nm": 48, "550 nm": 51, "633 nm": 51, "650 nm": 51}, "permittivity_at_633_nm": {"ε1": 9.0, "ε2": 21}, "interband_ε2": {"0.5 eV": 23, "0.75 eV": 16, "1 eV": 15, "1.25 eV": 20, "1.5 eV": 24, "2 eV": 21, "3 eV": 17, "5 eV": 12}, "colour_CIELAB": {"L*": 77, "a*": 0, "b*": 2, "C*": 3}, "sunlight_absorbed_by_an_opaque_piece_percent": 49, "daylight_through_a_10_nm_film_percent": 22, "width_of_hyperbolic_range_eV": 0.03, "absorption_of_a_small_sphere_in_water_um2_per_um3": {"400 to 700 nm": 12, "700 to 1350 nm": 3.8}, "mean_interband_ε2_from_800_to_2500_nm": 18}, "ground_state": {"method": "r²SCAN", "program": "dft", "energy_above_hull_meV_per_atom": 0, "magnetic_order": "none"}, "notes_on_the_results": {"notes": ["The free electrons' plasma energy is 3.39 eV (5.1 along b, 2.4 along c and 1.7 along a). The plasmon is given for light polarised in the direction in which the crystal conducts best. That polarisation's ε₁ first rises through zero at 0.99 eV, but with an ε₂ of 17 that is too damped to count as a plasmon. The lowest zero that is sharp, or has little loss, is the plasmon at 19.79 eV.", "Up to 8 eV, the mean ε₂ of the transitions between bands has a local peak of 24 at 1.5 eV. For light polarised in the direction in which the crystal conducts best, the ε₂ of the transitions between bands is already over 1 at 0.3 eV, the lowest energy that is looked at, so no onset is given. A clear window, in which it stays under 1 just above the plasmon, is looked for only where the plasmon lies under 5 eV.", "At 633 nm, by axis, ε is 2.8 + 19i along b, 6.0 + 28i along c and 18 + 15i along a. Depending on the polarisation, the reflectance runs from 46 to 56%, a contrast of 10 points.", "The absorption of a small sphere of it in water has no strong, clear peak between 0.5 and 5 eV, but rises to 40 μm² per μm³ by 5 eV. The sphere's plasmon needs ε₁ near −3.5 and a small ε₂.", "From 0.3 eV, the lowest energy that is looked at, to 0.98 eV, ε₁ is negative for one polarisation and positive for another, and that is the widest of several such stretches. But to count as hyperbolic it has to be larger in size than ε₂ in both, and no such range is 0.05 eV wide. Within that stretch it comes nearest at 0.73 eV, where ε is −22 + 21i along b and 15 + 14i at 9° from a."]}, "run_times": {"this_property": ["r²SCAN single point with independent-particle optics (8 atoms, 504 k-points, 252-point k-mesh for the optics, 121 bands, k·p interpolation between the k-points): 2.7 min on 4 vCPUs (AMD EPYC)."]}}